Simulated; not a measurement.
{"formula": "MnFeGa", "space_group": "I4mm", "property": "magnetocrystalline anisotropy and orbital moments", "method": {"name": "r²SCAN with spin–orbit coupling, in the projected form, by second variation, summed by tetrahedra", "program": "dft", "known_error": "On 20 ferromagnetic metals in our tests, given their measured structures and orders, it had the measured easy direction for 16 and the anisotropy constant within a factor of two for 10, but another order can reverse its sign. r²SCAN has no unique form for spins that can tilt. On 60 random magnets with small cells, in the DFT code but with smearing, older PAW data and coarser k-meshes, the spin–orbit part in its multicollinear form, which we trust less, differed from the projected form's by a median of 21%, and had the other sign for 6. In the projected form, second variation came within 10% of self-consistent runs for 56 of the 58 of those that had both."}, "notes": ["These values belong to the calculated collinear order, which may well not be the real one, and another order would have others.", "The anisotropy field is 2K/M, the magnetic hardness is √(K/μ₀M²), and the bound on the energy product is for a coercivity as large as that field.", "The anisotropy is for 0 K, and includes the dipolar energy. We haven't tested the orbital moments against measurements.", "The remaining notes are on the crystal's structure and ground state.", "r²SCAN puts the magnetic metals Cr, Fe and Co too low in energy beside many of their compounds, so one that has been made can seem unstable, most of all where that element is among its competing phases.", "r²SCAN can give a metal moments that are too large, or that the real one lacks, and can choose the wrong order.", "r²SCAN's large moments on Mn made several metals' volumes over 5% too large in our tests."], "caution": "The crystal's structure or ground state is in some doubt; see the notes after the results.", "values": {"anisotropy_constant_MJ_per_m3": 0.29, "anisotropy_energy_meV_per_magnetic_atom": 0.037, "easy_axis": "c", "direction_is_clear_of_the_k_point_error": true, "anisotropy_field_T": 0.43, "magnetic_hardness_parameter": 0.35, "bound_on_the_energy_product_kJ_per_m3": 444, "spin_magnetisation_T": 1.73, "orbital_moments_μB": {"spins along c": {"Mn": 0.012, "Fe": 0.059, "Ga": -0.003}, "spins along a": {"Mn": 0.008, "Fe": 0.074, "Ga": -0.002}}}, "structure": {"cell": {"a": 3.067, "c": 8.495}, "sites": [["Mn", "2a", 0, 0, 0], ["Fe", "2a", 0, 0, 0.3345], ["Ga", "2a", 0, 0, 0.6767]], "relaxed_in": "r²SCAN", "starting_structure": "a calculated one from the Alexandria database"}, "ground_state": {"method": "r²SCAN", "program": "dft", "energy_above_hull_meV_per_atom": 98, "magnetic_order": "ferromagnetic"}, "notes_on_the_results": {"notes": ["Spin–orbit coupling is added to the collinear state by second variation. In r²SCAN the spin moments within atomic spheres are Mn 3.47, Fe 2.70, Ga −0.12 μB. The magnetic atoms are taken to be those of Mn and Fe.", "The easy axis is c. Spins at right angles to it, along a, cost 0.0367 meV per magnetic atom more, so K = 0.295 MJ/m³, to within about 0.097 from the k-points and how they are summed.", "In meV per magnetic atom, the energy along a less that along c is made of +0.079 from spin–orbit coupling in second variation with smearing, −0.024 from removing the smearing and −0.018 from the dipolar fields between the atoms (without a sample's shape). Half the change in each element's spin–orbit energy is Mn +0.029, Fe +0.021, Ga +0.026. That splits what two elements cause together equally between them, and would add up to the first part if second order were exact.", "Orbital moments are means over a site's atoms, projected on orthogonalised (Löwdin) atomic orbitals, in second variation, and positive where parallel to the atom's spin.", "The dipolar part is summed over the spin density of the run without spin–orbit coupling. It leaves out each atom's field on itself, taking an atom to be all the points that lie nearest to it. With touching spheres as the atoms, it would be −0.016 meV per magnetic atom, in place of −0.018.", "In its projected form, r²SCAN sees the spin density only along the direction that is being tested, so a tilt of the spins away from that direction has no exchange field.", "By the DFT code's own check, the state without spin–orbit coupling may be unstable. No lower one was sought, and it could have another anisotropy.", "The finest k-mesh has 23,328 points. The directions' energies are summed on it by tetrahedra, which have no smearing but converge more slowly with the k-mesh. The density, the spin and orbital moments and the elements' shares have a Gaussian smearing of 0.1 eV. The PAW data and the cutoff, of 561 eV, are the defaults of the DFT code.", "The remaining notes are on the crystal's structure and ground state.", "The crystal's relaxation moved far from the starting structure.", "Another structure of this formula, one from OQMD in space group Pnma, lies 86 meV per atom below the crystal."]}, "run_times": {"this_property": ["r²SCAN single point (3 atoms, 864 k-points, spin-polarised): 22 s on 4 vCPUs (Intel Xeon).", "NumPy and SciPy, dipolar sum over the spin density: 2 s on 4 vCPUs (Intel Xeon).", "r²SCAN single point with force-theorem magnetic anisotropy, continued from the converged state, 2 runs (3 atoms, 864 k-points, spin-polarised): 2.2 min (6,912-point k-mesh for the non-self-consistent bands) and 4.5 min (23,328-point k-mesh for the non-self-consistent bands) on 4 vCPUs (Intel Xeon).", "Together these used 28 vCPU-minutes."]}}